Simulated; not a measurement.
{"material": "amorphous Si₇₅Al₁₅Zr₁₀ oxide", "family": "silicate glasses and oxynitrides", "design": {"base": "Si", "second": "Al", "second_percent": 15, "third": "Zr", "third_percent": 10, "fourth": null, "fourth_percent": 0, "nitrogen": 0}, "nominal_atomic_percent": {"Al": 5.13, "O": 65.81, "Si": 25.64, "Zr": 3.42}, "method": "The learned potential PET-MAD-S 1.6 cooled 6 melts of about 100 atoms (starting temperature 4100 to 4400 K) at 90 to 97 K/ps, with its pressure corrected to DFT's, to 45% of their starting temperature, and then to 300 K in a few ps. r²SCAN+rVV10 then relaxed each glass's atoms and volume at 0 K. Springs kept the hot anions from pairing. So fast a quench leaves more disorder than a real glass has, and the composition may really crystallise or unmix. VASP then calculated the cells in r²SCAN+rVV10 at one k-point, without spin. A cell counts as relaxed if no force is over 0.15 eV/Å. A learned potential proposes how the ions follow a strain or a field, and directions in which it slides are pinned. That can leave one cell's modulus a fifth too high. The moduli are Voigt's averages, an upper bound. Neighbours are counted within 1.32 times the cation's usual distance to its three nearest anions, and their means are over the cations. The mean bond length averages each kind of bond's median. The formation energy is from the elements' crystals and molecules, whose runs had their own cutoff and k-meshes, with no correction. The electrons' responses are plain r²SCAN's. The spectrum is of independent electrons on a finer mesh, with the empty bands raised by HSE06's shift. Tauc's line is fitted where α is 30,000 to 200,000 per cm, and no gap is given where it ends well below the cells' lowest transitions. The index is at 633 nm, from ε∞ in a finite field, with that spectrum's dispersion.", "check_against_measurements": {"summary": "Against measurements on dense films and bulk glasses of oxides and oxynitrides, this method's mean error, and its root-mean-square error in a change, were: density 1% low and 5% (45 cases); Young's modulus 18% low and 21% (29 cases); index 1% high and 3% (34 cases); dielectric constant κ 3% low and 37% (76 cases); Tauc gap 13% low and 23% (31 cases, and 1 with no value). Over amorphous materials of all sorts, they were 1% high and 2% for 50 bond lengths, and 1% high and 13% for 53 coordination numbers. No formation energy or thermal conductivity was compared.", "properties": {"density": {"bar": "met", "least_change_taken_as_resolved": "12%"}, "Young's modulus": {"bar": "missed, with an error in a change of 21% (23% among films), against a bar of 11% and 64% for predicting no change", "least_change_taken_as_resolved": "26%"}, "refractive index": {"bar": "missed, with an error in a change of 4.1% among films, against a bar of 3.5% and 19% for predicting no change", "least_change_taken_as_resolved": "7%"}, "dielectric constant κ": {"bar": "missed, with an error in a change of 37% (45% among films), against a bar of 15% and 90% for predicting no change", "least_change_taken_as_resolved": "45%"}, "Tauc gap": {"bar": "missed, with an error in a change of 23%, against a bar of 9% and 39% for predicting no change", "least_change_taken_as_resolved": "26%"}, "mean bond length": {"bar": "missed, with an error in a change of 2.7% among films, against a bar of 2% and 22% for predicting no change", "least_change_taken_as_resolved": "4%"}, "mean coordination number": {"bar": "missed, with an error in a change of 13% (15% among films), against a bar of 10% and 69% for predicting no change", "least_change_taken_as_resolved": "17%"}}}, "density_g_per_cm3": {"mean": 2.64, "standard_error": 0.054, "cells": 6}, "youngs_modulus_gpa": {"mean": 76.356, "standard_error": 5.476, "cells": 6}, "refractive_index": {"mean": 1.561, "standard_error": 0.018, "cells": 4}, "static_dielectric_constant": {"mean": 5.267, "standard_error": 0.236, "cells": 4}, "tauc_gap_ev": {"mean": 5.9, "standard_error": 0.277, "cells": 4}, "mean_coordination": {"mean": 4.156, "standard_error": 0.029, "cells": 6}, "mean_bond_length_angstrom": {"mean": 1.691, "standard_error": 0.004, "cells": 6}, "formation_energy_ev_per_atom": {"mean": -3.046, "standard_error": 0.004, "cells": 6}, "reuss_lower_bound_on_youngs_modulus_gpa": 63.584, "neighbours": {"Al": {"O": {"number": 4.133, "median_distance_angstrom": 1.751}}, "O": {"Al": {"number": 0.314, "median_distance_angstrom": 1.751}, "Si": {"number": 1.562, "median_distance_angstrom": 1.619}, "Zr": {"number": 0.281, "median_distance_angstrom": 2.018}}, "Si": {"O": {"number": 4.006, "median_distance_angstrom": 1.619}}, "Zr": {"O": {"number": 5.286, "median_distance_angstrom": 2.018}}}, "spectrum": {"note": "Near and below the gap it includes the defect states that so fast a quench leaves.", "photon_energy_ev": [4.9, 5.4, 5.9, 6.4, 6.9, 7.4, 7.9, 8.4, 8.9], "epsilon_2": [0.0, 0.0, 0.003, 0.053, 0.241, 0.599, 0.79, 0.847, 0.976]}, "notes_on_the_results": {"remarks": ["HSE06's highest filled and lowest empty levels at Γ, which may be a defect's, lie 6.07, 6.12, 5.99, 5.56 eV apart in the cells. It puts the six levels on each side of the gap 1.23 eV further apart, on average, than r²SCAN does.", "Tauc's line is fitted to the cells' mean r²SCAN spectrum of independent electrons, raised by that much, where α is 30,000 to 200,000 cm⁻¹. α first reaches 10,000 cm⁻¹ at 6.45 eV and 100,000 cm⁻¹ at 7.25 eV.", "The cells' own indices are 1.545, 1.519, 1.588, 1.592, and those cells' mean density is 2.644 g/cm³."]}, "run_times": ["melt and quench on the learned potential PET-MAD-S 1.6 (with VASP's single points, to correct its pressure), 6 runs (97 to 102 atoms): 4,886 to 8,638 s each on 4 vCPUs (AMD EPYC).", "r²SCAN+rVV10 relaxation in VASP, 6 runs (97 to 102 atoms): 337 to 609 s each on 16 vCPUs (AMD EPYC, Intel Xeon).", "r²SCAN response to a field in VASP, 4 runs (97 to 102 atoms): 1,693 to 2,090 s each on 16 vCPUs (AMD EPYC).", "r²SCAN response to a field in VASP (again, by damped steps, as the Born charges had missed their sum rule), 2 runs (100 to 102 atoms): 2,431 to 2,758 s each on 16 vCPUs (AMD EPYC).", "r²SCAN+rVV10 force constants in VASP, 4 runs (97 to 102 atoms): 463 to 826 s each on 16 vCPUs (AMD EPYC).", "r²SCAN+rVV10 elastic constants in VASP, 6 runs (97 to 102 atoms): 742 to 1,256 s each on 16 vCPUs (AMD EPYC, Intel Xeon).", "HSE06 levels in VASP, 4 runs (97 to 102 atoms): 135 to 471 s each on 16 vCPUs (AMD EPYC).", "r²SCAN optical spectrum in VASP, 4 runs (97 to 102 atoms): 472 to 677 s each on 16 vCPUs (AMD EPYC, Intel Xeon)."]}